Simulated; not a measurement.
{"formula": "YVO2(SeO3)2", "space_group": "Aem2", "property": "infrared spectrum", "method": {"name": "r²SCAN, from the harmonic vibrations at Γ and the Born charges", "program": "dft", "known_error": "In our tests of r²SCAN on 200 measured infrared and Raman lines of 41 crystals, half of the frequencies were within 1.6% and nine in ten within 7%, soft ones worst, but no intensity was compared with a measurement."}, "notes": ["By symmetry, the optical modes are 14A2, seen in Raman spectra alone; and 18A1 + 21B1 + 16B2, seen in both Raman and infrared spectra.", "Only a few kinds of bond are examined in naming a mode's motion, so it may also stretch others.", "The lines are at their harmonic, transverse frequencies, and a negative one is imaginary. Stability away from Γ wasn't calculated. Intensities are areas, averaged over directions and for a mole of the formula as it's written. A relative one has the largest as 100, and is null where symmetry forbids the line. Brackets give the direction of the field that is absorbed. Only the main shares of the kinetic energy are given.", "The remaining notes are on the crystal's structure and ground state.", "The gap in r²SCAN is typically 20 to 30% too narrow, by our tests."], "caution": "Some of these results are doubtful; see the notes after them.", "values": {"infrared_active_lines": 55, "strongest_line_cm-1": null, "as_calculated_for_the_unstable_structure": {"strongest_line_cm-1": null, "its_intensity_km_per_mol": null, "total_intensity_km_per_mol": 15512, "highest_polar_longitudinal_frequency_cm-1": 986, "lines": [{"frequency_cm-1": -415, "symmetry": "B2 (∥ b)", "relative_intensity": 100, "raman_active": true, "kinetic_energy": "V 52%, O 47%", "motion": "stretches V–O"}, {"frequency_cm-1": 71, "symmetry": "A1 (∥ c)", "relative_intensity": 0, "raman_active": true, "kinetic_energy": "O 31%, Se 27%, V 22%"}, {"frequency_cm-1": 76, "symmetry": "B1 (∥ a)", "relative_intensity": 0, "raman_active": true, "kinetic_energy": "O 85%"}, {"frequency_cm-1": 78, "symmetry": "B2 (∥ b)", "relative_intensity": 1, "raman_active": true, "kinetic_energy": "O 74%"}, {"frequency_cm-1": 87, "symmetry": "B2 (∥ b)", "relative_intensity": 0, "raman_active": true, "kinetic_energy": "O 36%, Se 34%, Y 20%"}, {"frequency_cm-1": 90, "symmetry": "B1 (∥ a)", "relative_intensity": 0, "raman_active": true, "kinetic_energy": "O 47%, Se 34%"}, {"frequency_cm-1": 117, "symmetry": "B1 (∥ a)", "relative_intensity": 0, "raman_active": true, "kinetic_energy": "Se 66%, O 27%"}, {"frequency_cm-1": 125, "symmetry": "A2", "relative_intensity": null, "raman_active": true, "kinetic_energy": "Se 62%, O 23%"}, {"frequency_cm-1": 130, "symmetry": "A2", "relative_intensity": null, "raman_active": true, "kinetic_energy": "Se 41%, O 38%"}, {"frequency_cm-1": 133, "symmetry": "B2 (∥ b)", "relative_intensity": 0, "raman_active": true, "kinetic_energy": "Y 82%"}, {"frequency_cm-1": 136, "symmetry": "B1 (∥ a)", "relative_intensity": 0, "raman_active": true, "kinetic_energy": "Se 58%, O 34%"}, {"frequency_cm-1": 152, "symmetry": "A2", "relative_intensity": null, "raman_active": true, "kinetic_energy": "Y 52%, O 45%"}, {"frequency_cm-1": 162, "symmetry": "A1 (∥ c)", "relative_intensity": 0, "raman_active": true, "kinetic_energy": "Se 61%, O 22%"}, {"frequency_cm-1": 165, "symmetry": "B1 (∥ a)", "relative_intensity": 2, "raman_active": true, "kinetic_energy": "Se 44%, O 37%, Y 16%"}, {"frequency_cm-1": 172, "symmetry": "A1 (∥ c)", "relative_intensity": 0, "raman_active": true, "kinetic_energy": "Se 33%, O 29%, Y 27%"}, {"frequency_cm-1": 185, "symmetry": "B2 (∥ b)", "relative_intensity": 0, "raman_active": true, "kinetic_energy": "O 78%"}, {"frequency_cm-1": 193, "symmetry": "A1 (∥ c)", "relative_intensity": 0, "raman_active": true, "kinetic_energy": "Se 71%, O 25%"}, {"frequency_cm-1": 198, "symmetry": "A2", "relative_intensity": null, "raman_active": true, "kinetic_energy": "O 45%, V 31%, Se 23%"}, {"frequency_cm-1": 199, "symmetry": "B2 (∥ b)", "relative_intensity": 4, "raman_active": true, "kinetic_energy": "O 49%, V 18%, Y 17%"}, {"frequency_cm-1": 203, "symmetry": "B2 (∥ b)", "relative_intensity": 0, "raman_active": true, "kinetic_energy": "Y 43%, O 26%, Se 26%"}, {"frequency_cm-1": 206, "symmetry": "A1 (∥ c)", "relative_intensity": 1, "raman_active": true, "kinetic_energy": "Se 50%, O 37%"}, {"frequency_cm-1": 218, "symmetry": "B1 (∥ a)", "relative_intensity": 0, "raman_active": true, "kinetic_energy": "O 75%, Y 21%"}, {"frequency_cm-1": 219, "symmetry": "A2", "relative_intensity": null, "raman_active": true, "kinetic_energy": "O 69%, V 17%"}, {"frequency_cm-1": 238, "symmetry": "A1 (∥ c)", "relative_intensity": 0, "raman_active": true, "kinetic_energy": "O 75%, Se 23%"}, {"frequency_cm-1": 242, "symmetry": "B2 (∥ b)", "relative_intensity": 0, "raman_active": true, "kinetic_energy": "O 55%, V 34%"}, {"frequency_cm-1": 244, "symmetry": "B1 (∥ a)", "relative_intensity": 0, "raman_active": true, "kinetic_energy": "O 61%, Y 35%"}, {"frequency_cm-1": 251, "symmetry": "B1 (∥ a)", "relative_intensity": 2, "raman_active": true, "kinetic_energy": "O 77%, Y 15%"}, {"frequency_cm-1": 253, "symmetry": "A2", "relative_intensity": null, "raman_active": true, "kinetic_energy": "O 59%, Se 24%, Y 16%"}, {"frequency_cm-1": 266, "symmetry": "B2 (∥ b)", "relative_intensity": 0, "raman_active": true, "kinetic_energy": "O 90%"}, {"frequency_cm-1": 278, "symmetry": "B1 (∥ a)", "relative_intensity": 2, "raman_active": true, "kinetic_energy": "O 45%, Y 28%, Se 17%"}, {"frequency_cm-1": 288, "symmetry": "A2", "relative_intensity": null, "raman_active": true, "kinetic_energy": "O 98%"}, {"frequency_cm-1": 295, "symmetry": "A1 (∥ c)", "relative_intensity": 0, "raman_active": true, "kinetic_energy": "O 96%"}, {"frequency_cm-1": 303, "symmetry": "A1 (∥ c)", "relative_intensity": 0, "raman_active": true, "kinetic_energy": "O 96%"}, {"frequency_cm-1": 304, "symmetry": "B2 (∥ b)", "relative_intensity": 1, "raman_active": true, "kinetic_energy": "O 91%"}, {"frequency_cm-1": 307, "symmetry": "B1 (∥ a)", "relative_intensity": 3, "raman_active": true, "kinetic_energy": "O 42%, Y 39%"}, {"frequency_cm-1": 344, "symmetry": "B1 (∥ a)", "relative_intensity": 3, "raman_active": true, "kinetic_energy": "O 66%, Se 19%"}, {"frequency_cm-1": 381, "symmetry": "A1 (∥ c)", "relative_intensity": 0, "raman_active": true, "kinetic_energy": "O 73%"}, {"frequency_cm-1": 388, "symmetry": "B2 (∥ b)", "relative_intensity": 2, "raman_active": true, "kinetic_energy": "O 75%, V 20%"}, {"frequency_cm-1": 390, "symmetry": "A2", "relative_intensity": null, "raman_active": true, "kinetic_energy": "O 98%"}, {"frequency_cm-1": 408, "symmetry": "A1 (∥ c)", "relative_intensity": 4, "raman_active": true, "kinetic_energy": "O 87%"}, {"frequency_cm-1": 419, "symmetry": "B2 (∥ b)", "relative_intensity": 13, "raman_active": true, "kinetic_energy": "O 90%"}, {"frequency_cm-1": 420, "symmetry": "B1 (∥ a)", "relative_intensity": 3, "raman_active": true, "kinetic_energy": "O 84%"}, {"frequency_cm-1": 431, "symmetry": "A1 (∥ c)", "relative_intensity": 0, "raman_active": true, "kinetic_energy": "O 86%"}, {"frequency_cm-1": 431, "symmetry": "B1 (∥ a)", "relative_intensity": 2, "raman_active": true, "kinetic_energy": "O 89%"}, {"frequency_cm-1": 440, "symmetry": "B1 (∥ a)", "relative_intensity": 4, "raman_active": true, "kinetic_energy": "O 78%, V 16%"}, {"frequency_cm-1": 459, "symmetry": "B2 (∥ b)", "relative_intensity": 2, "raman_active": true, "kinetic_energy": "O 88%"}, {"frequency_cm-1": 468, "symmetry": "B1 (∥ a)", "relative_intensity": 2, "raman_active": true, "kinetic_energy": "O 58%, V 35%"}, {"frequency_cm-1": 473, "symmetry": "A2", "relative_intensity": null, "raman_active": true, "kinetic_energy": "O 92%"}, {"frequency_cm-1": 481, "symmetry": "A1 (∥ c)", "relative_intensity": 1, "raman_active": true, "kinetic_energy": "O 88%"}, {"frequency_cm-1": 482, "symmetry": "B1 (∥ a)", "relative_intensity": 0, "raman_active": true, "kinetic_energy": "O 50%, V 45%"}, {"frequency_cm-1": 527, "symmetry": "A1 (∥ c)", "relative_intensity": 0, "raman_active": true, "kinetic_energy": "O 95%"}, {"frequency_cm-1": 543, "symmetry": "B1 (∥ a)", "relative_intensity": 3, "raman_active": true, "kinetic_energy": "O 69%, V 21%"}, {"frequency_cm-1": 543, "symmetry": "B2 (∥ b)", "relative_intensity": 0, "raman_active": true, "kinetic_energy": "O 92%"}, {"frequency_cm-1": 557, "symmetry": "A2", "relative_intensity": null, "raman_active": true, "kinetic_energy": "O 97%"}, {"frequency_cm-1": 581, "symmetry": "A2", "relative_intensity": null, "raman_active": true, "kinetic_energy": "O 84%"}, {"frequency_cm-1": 632, "symmetry": "B2 (∥ b)", "relative_intensity": 7, "raman_active": true, "kinetic_energy": "O 82%, Se 16%", "motion": "stretches Se–O"}, {"frequency_cm-1": 644, "symmetry": "B1 (∥ a)", "relative_intensity": 0, "raman_active": true, "kinetic_energy": "O 82%, Se 17%", "motion": "stretches Se–O"}, {"frequency_cm-1": 656, "symmetry": "A1 (∥ c)", "relative_intensity": 7, "raman_active": true, "kinetic_energy": "O 83%, Se 17%", "motion": "stretches Se–O"}, {"frequency_cm-1": 669, "symmetry": "B1 (∥ a)", "relative_intensity": 15, "raman_active": true, "kinetic_energy": "O 83%, Se 16%", "motion": "stretches Se–O"}, {"frequency_cm-1": 711, "symmetry": "B2 (∥ b)", "relative_intensity": 8, "raman_active": true, "kinetic_energy": "O 84%, Se 16%", "motion": "stretches Se–O"}, {"frequency_cm-1": 751, "symmetry": "A2", "relative_intensity": null, "raman_active": true, "kinetic_energy": "O 88%", "motion": "stretches V–O and Se–O"}, {"frequency_cm-1": 755, "symmetry": "A1 (∥ c)", "relative_intensity": 0, "raman_active": true, "kinetic_energy": "O 88%", "motion": "stretches Se–O"}, {"frequency_cm-1": 757, "symmetry": "A2", "relative_intensity": null, "raman_active": true, "kinetic_energy": "O 87%", "motion": "stretches Se–O"}, {"frequency_cm-1": 805, "symmetry": "B1 (∥ a)", "relative_intensity": 3, "raman_active": true, "kinetic_energy": "O 90%", "motion": "stretches Se–O"}, {"frequency_cm-1": 820, "symmetry": "A1 (∥ c)", "relative_intensity": 4, "raman_active": true, "kinetic_energy": "O 92%", "motion": "stretches Se–O"}, {"frequency_cm-1": 825, "symmetry": "B1 (∥ a)", "relative_intensity": 0, "raman_active": true, "kinetic_energy": "O 89%", "motion": "stretches Se–O"}, {"frequency_cm-1": 849, "symmetry": "A1 (∥ c)", "relative_intensity": 0, "raman_active": true, "kinetic_energy": "O 89%", "motion": "stretches Se–O"}, {"frequency_cm-1": 936, "symmetry": "A1 (∥ c)", "relative_intensity": 12, "raman_active": true, "kinetic_energy": "O 79%, V 21%", "motion": "stretches V–O"}, {"frequency_cm-1": 1021, "symmetry": "A2", "relative_intensity": null, "raman_active": true, "kinetic_energy": "O 76%, V 24%", "motion": "stretches V–O"}]}}, "structure": {"cell": {"a": 10.58, "b": 7.255, "c": 8.055}, "sites": [["Y", "4a", 0, 0, 0], ["V", "4b", 0.5, 0, 0.0095], ["Se", "4c", 0.2021, 0.25, 0.311], ["Se", "4c", 0.2738, 0.25, 0.8523], ["O", "4b", 0.5, 0, 0.2079], ["O", "4c", 0.1229, 0.25, 0.9269], ["O", "4c", 0.1375, 0.25, 0.5093], ["O", "4c", 0.4664, 0.25, 0.4711], ["O", "8d", 0.1122, 0.0697, 0.2433], ["O", "8d", 0.3242, 0.0626, 0.9665]], "relaxed_in": "r²SCAN", "starting_structure": "a measured one from the Crystallography Open Database"}, "ground_state": {"method": "r²SCAN", "program": "dft", "energy_above_hull_meV_per_atom": 14, "magnetic_order": "none"}, "notes_on_the_results": {"notes": ["The mode at 415i cm⁻¹ would give the strongest line if its frequency were real. No line or strength counts as a value, since the structure is unstable.", "The Born charges, as means over directions and each element's atoms, are 4.12 for Y, 6.79 for V, 3.10 for Se and −2.14 for O. A line's dipole needn't follow from the mean Born charges, since their principal values run from 4.30 to 11.57 for V, from 2.24 to 3.89 for Se and from −8.62 to −0.62 for O.", "An imaginary frequency means that in r²SCAN the crystal would distort along that vibration. Moving the atoms along the vibration at 415i cm⁻¹ would lower the space group to Pc."]}, "run_times": {"this_property": ["r²SCAN DFPT Γ-point phonons, permittivity and Born charges with their ground state (24 atoms, 72 k-points, further k-points of its own for the field's response): 3.1 min on 16 vCPUs (AMD EPYC)."]}}